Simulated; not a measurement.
{"formula": "CsNO2", "space_group": "P3_121", "property": "lattice thermal conductivity", "of": {"temperature_K": 300}, "method": {"name": "the phonons' Boltzmann equation with three-phonon, four-phonon and isotope scattering, and wave-like tunnelling between branches, on forces from r²SCAN", "program": "The DFT code, phono3py 4.13 and FourPhonon 1.3, with our own scripts for the force constants", "known_error": "In our tests near 300 K, some in PBEsol, crystals that were too anharmonic for this method or had imaginary modes came out at 0.3 to 4 times the measured value."}, "notes": ["The crystal is taken as perfectly ordered, and any mixing of its elements on one kind of site, as in a solid solution, would usually lower the conductivity, and greatly if their masses differ widely.", "Wavevectors q are in the reciprocal axes of the conventional cell.", "The remaining notes are on the crystal's structure and ground state.", "The gap in r²SCAN is typically 20 to 30% too narrow, by our tests."], "caution": "Some of these results are doubtful; see the notes after them.", "values": {"conductivity_W_per_m_K": null}, "structure": {"cell": {"a": 5.934, "c": 7.889}, "sites": [["Cs", "3a", 0.303, 0, "1/3"], ["N", "3b", 0.3166, 0, "5/6"], ["O", "6c", 0.1087, 0.4847, 0.0524]], "relaxed_in": "r²SCAN", "starting_structure": "a calculated one from the Materials Project"}, "ground_state": {"method": "r²SCAN", "program": "dft", "energy_above_hull_meV_per_atom": 0, "magnetic_order": "none"}, "notes_on_the_results": {"notes": ["The conductivity isn't settled, since at 300 K the calculated widths of its phonons are on average 97.2% of their frequencies, counting none as over 100%, and we trust this perturbation theory only up to 8%. Without four-phonon scattering, whose calculated rates are unsure once they are so high, the mean width would be 18.6%. The fitted force constants give no imaginary phonon.", "The solution itself came to 2.49 W/(m K), as a mean over directions. That and the figures below may be far off, and count as no values. In our tests, crystals that were too anharmonic mostly came out at 0.4 to 0.9 times their measured conductivities, but CuI at 4 times. The force constants were fitted to the forces in 118 randomly displaced supercells, with Born charges found by perturbation theory with r²SCAN.", "By direction, the solution came to 1.62 W/(m K) in the plane of a and b, and 4.24 along c.", "The heat capacity is 1.59 MJ/(m³ K). In displacements as large as classical thermal motion's, the cubic forces are 19% of the harmonic ones. The strongest bonds set that figure, which says little of a loosely held atom. Over all the modes, most of which carry little heat, the phonons' widths are on average 97.2% of their frequencies, and would be 18.6% without four-phonon scattering. Four-phonon collisions make 95% of the scattering of those that carry the heat.", "Half of the heat is carried by phonons below 17 cm⁻¹, and nine tenths below 87, in a spectrum that reaches 1347 and whose widest gap runs from 224 to 819. Half is carried by free paths of over 0.48 nm, in modes that hold 0.14% of the heat capacity. Half is carried by phonons that are faster than 1.4 km/s, and half by those that live longer than 0.24 ps. These medians follow whichever modes still carry the heat, so more scattering can raise them. Those figures are of the mean over directions. In the worst one, half of the heat is carried by modes that hold 0.06% of the heat capacity, and the carriers' velocities have a median component that way of 1.2 km/s, and their lifetimes a median of 0.39 ps. In the best, those are 0.23%, 1.0 km/s and 0.06 ps.", "By frequency, in steps of 20 cm⁻¹ from zero, the shares of the heat are 66, 19, 4, 1, 2, 2, 1 and 1%, with 4% above 160. By branch, counted from the lowest at each wavevector, the first 6 carry 18, 38, 28, 2, 2 and 1%, and the other 30 together 12%.", "These are the 8 modes with the largest shares of the heat on this mesh of 847 wavevectors, each with its number of equivalent wavevectors, its frequency, speed and lifetime, and their joint share: branch 2 at q = (1/11, 0, 0), ×6, 10 cm⁻¹, 1.5 km/s, 1.4 ps, 16.9%; branch 3 at q = (1/11, 0, 0), ×6, 17 cm⁻¹, 2.8 km/s, 0.40 ps, 16.3%; branch 1 at q = (1/11, 0, 0), ×6, 7 cm⁻¹, 1.4 km/s, 0.45 ps, 4.7%; branch 2 at q = (0, 1/11, 1/7), ×6, 14 cm⁻¹, 1.5 km/s, 0.39 ps, 4.4%; branch 2 at q = (1/11, 0, 1/7), ×6, 12 cm⁻¹, 1.3 km/s, 0.45 ps, 4.0%; branch 3 at q = (0, 0, 1/7), ×2, 17 cm⁻¹, 2.7 km/s, 0.25 ps, 3.8%; branch 3 at q = (0, 1/11, 1/7), ×6, 23 cm⁻¹, 2.5 km/s, 0.06 ps, 2.0%; branch 3 at q = (1/11, 0, 1/7), ×6, 24 cm⁻¹, 2.6 km/s, 0.06 ps, 1.9%. The modes nearest Γ also stand for the longer waves that the mesh misses, so their shares, and those of the lowest frequencies, depend on the mesh. The four-phonon rates are sampled at random, so the lifetime and share of a mode that is scattered mostly that way can be far off.", "It would be 9% higher without four-phonon scattering, the same with one isotope of each element, and the same by relaxation times. Tunnelling between modes gives 100% of it, or 2.5 W/(m K), which is left out of the shares of the heat above. In grains of 100 nm, whose walls scatter every phonon, it is 2.49 W/(m K), or 100% as much. That includes 2.5 W/(m K) of tunnelling, which was calculated again with the walls' scattering added to the modes' widths. Of the heat in those grains, tunnelling aside, half is carried below 17 cm⁻¹ and nine tenths below 87, and the lowest three branches carry 84%. With tunnelling, the conductivity within such a grain is 1.62 W/(m K) along a, 1.62 along b and 4.24 along c. Tunnelling isn't calculated again for the mean values without four-phonon scattering and with one isotope of each element, but is held at 2.5 W/(m K).", "By the fitted force constants, the lowest optical mode at Γ is 43 cm⁻¹, moving the atoms mostly perpendicular to c, with 83% of its kinetic energy on Cs and 16% on O; and the lowest mode of the waves that double the cell, at M, is 21 cm⁻¹, with 60% of its kinetic energy on Cs and 31% on O. Under 40 cm⁻¹ the fit can be off by tens of cm⁻¹, and can hide a weak instability. A mode can be low because its atoms are heavy, so these shares needn't show which atom is held most loosely.", "At 300 K its phonons are strongly damped. Heat then also shifts their frequencies, which is left out, and can change the value by a third or more. The widths and the four-phonon share may be too high, and the conductivity too low, since the crystal has stiff bonds, with phonons up to 1347 cm⁻¹, and where such bonds swing, as in a molecular ion, this method can overstate four-phonon scattering.", "In its harmonic spectrum, by frozen waves, a mode at Γ or on the zone's boundary is too soft, beside the calculation's noise, to be sure of its frequency or that it's real."]}, "run_times": {"this_property": ["Drawing of randomly displaced supercells: 2 s on 4 vCPUs (AMD EPYC).", "r²SCAN single point, 48 runs: from 5 s (60 atoms, 4 k-points) to 15 s (60 atoms, 2×2×2 k-mesh) on 16 vCPUs (AMD EPYC), summing to 6.5 min.", "r²SCAN single point, 74 runs: from 11 s (36 atoms, 4 k-points) to 20 s (36 atoms, 2×2×2 k-mesh) on 4 vCPUs (AMD EPYC), summing to 19 min.", "r²SCAN DFPT permittivity and Born charges with their ground state (12 atoms, 100 k-points, further k-points of its own for the field's response): 8 s on 16 vCPUs (AMD EPYC).", "phono3py and FourPhonon, phonon Boltzmann transport with three-phonon scattering and randomly sampled four-phonon processes, after a fit of force constants to given forces (12 atoms, 847 three-phonon q-points): 4.1 min on 16 vCPUs (Intel Xeon).", "Together these used 4.1 vCPU-hours."]}}